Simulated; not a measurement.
{"film": "amorphous InGaZnO₄ (cooled at 270 K/ps)", "defect": "two H in an oxygen vacancy", "method": "Plane-wave PAW DFT in our DFT code, at the one k-point (¼, ¼, ¼) and at the film's own fixed lattice. r²SCAN found the structures, with the middle of a smooth cutoff at 330 eV in the searches and then at 540 eV. HSE06, DD-PBE0 and HISS are single points at those structures, at 510 eV. DD-PBE0 has 1/ε∞ = 0.279 of exact exchange, by the film's calculated ε∞, and HISS is a double range-separated hybrid. An even number of electrons was relaxed without spin, and then tested for a lower magnetic state in r²SCAN, but in the hybrids only at saddles with a narrow gap. \"HSE06, relaxed\" is no single point, but has each structure converged again in HSE06. At each charge DFT relaxed starting structures about the site, and for a full shell that stayed there a learned potential proposed more. The lowest form at the site was taken, which needn't be the lowest in the cell. Where hops were searched, it then settled, step by step, into any lower minimum that it reaches with its electrons kept, either over less than 0.2 eV or, if that minimum is no hop away, by a way no higher than its lowest hop. Values are for the settled form unless they say otherwise. At charge 0 only forms with both H on metals were searched, and others may lie lower. At +2, which was searched less widely, the pair is H₂, or one H on metal with a hydroxyl near it. A formation energy has the Fermi level at the conduction edge, counts O from ½O₂ and H from ½H₂ at rest, and has Kumagai and Oba's correction for a charge's images. A level (q/q′) is the Fermi level at which those charges tie. Levels are counted from the same method's conduction edge in the perfect cell, with its atoms at rest, so a negative one is in the gap and a positive one in the band. A hop moves an O or H by over 1.5 Å to another site, or changes what an H is bonded to. It keeps any trapped electrons at every minimum and saddle on its way, and in r²SCAN has a barrier back of at least 0.15 eV. Its barrier is r²SCAN's highest saddle over the start, with no zero-point energy or correction for images. Where it has several, those within 0.1 eV of that one were tested too, and some lower ones, as where its prefactor is large. Its rate adds the waiting time over any of them that lengthens the wait by a quarter or more in some method. An untested one may still be the slowest. A rate is along that one way, and counts no time in any minimum but the start. A hop's end may fall further. A single hop may be undone, so these aren't the activation energies of diffusion. Rates are from harmonic transition-state theory with quantum modes and no thermal expansion, times Skodje and Truhlar's tunnelling factor for a parabolic barrier. A prefactor is one saddle's rate divided by exp(−barrier/kT), so it includes the zero-point energy, which the barrier leaves out. Every method's rate has r²SCAN's prefactor, in which any other mode within 15 cm⁻¹ of zero counts as 15. A site that has no such form, as one that traps nothing, has no value. A hop is a site's lowest of its sort in r²SCAN, even where the defect would sooner ionise. A site has no value where none of that sort was converged, and may have none where its search suggests a lower one, so those that have one needn't be typical. Nor has it one in a method in which the hop is shallow, with a filled level at its start or a counted saddle over the conduction edge or within 0.3 eV of it. Two sites of a cell that give the same values, as where they lead to one form, count once. Each quantity is over the sites that have it in all the methods shown, and a method that lacks over a fifth of its sites isn't shown. Sites are grouped by the metals about the vacant site, the hydroxyl's O or the hydride, and for a level about the O that was taken out.", "film's_making": "The film is modelled by 8 cubic, periodic and stoichiometric cells of 168 atoms, with no surface and no hydrogen of their own. A learned potential cooled each from a melt, at 270 K/ps from 1,900 to 700 K, at no pressure. r²SCAN relaxed the cells to zero pressure, though a cube keeps a shear stress of about 1 GPa, and aged them: it put a vacancy (neutral, and +2) or a proton at each O, or a hydride beside each metal atom, relaxed, undid that and relaxed again, and kept any form that was over 0.04 eV lower with no O–O or metal–metal bond. A wider search can still find lower ones. A sputtered or ALD film isn't made so, and its structure may differ.", "known_errors": {"levels": "At 34 sites r²SCAN's search was repeated with twice the effort and another seed. Of their 60 forms, 49 kept their energy within 0.05 eV. Seven came out lower, by up to 0.4 eV (about 30% of r²SCAN's gap), and four higher, by up to 0.75. Forms in five compositions were relaxed again in cells eight times as large, in r²SCAN at the lower cutoff and with no new search. Some bare vacancies then gave their electrons to the band, and fell by 0.4 to 1.5 eV (30% of r²SCAN's gap or more), so the small cell can hold forms that a film wouldn't. They were all three neutral ones whose filled level lay within 0.3 eV of the conduction edge, three of 13 from there to 0.7, and seven of nine at +1 within 0.6, but none of 13 deeper forms. With electrons kept at the defect, 39 levels moved by 0.05 eV (root mean square; 4% of that gap), and 81 formation energies by 0.06, but 20 others, in which more than five atoms move over 0.5 Å, by 0.18 (15%). At the same structures, 16 r²SCAN levels differed in VASP by 0.04 eV, and 40 formation energies by 0.07 (root mean squares; 3 and 5% of the gap). From each method's conduction edge, 29 levels lay on average 0.57 eV higher in r²SCAN than in the RPA with G₀W₀'s edge, and 0.40 higher in HSE06 (19 and 14% of G₀W₀'s gap). DD-PBE0's and HISS's differed from the RPA's by 2 and 5% of it (root mean squares), though their gaps are 17% wider.", "hops": "At 34 sites r²SCAN's search was repeated with twice the effort and another seed. Of their 50 lowest barriers, 37 stayed within 0.05 eV. The rest moved by a median of 24%, and three several-fold, mostly as the defect began in another form. At the full cutoff and with opposite finite differences, 12 hops' r²SCAN prefactors moved by 0.08 of a decade (root mean square; 20%), but the harmonic approximation itself wasn't tested. Converged again in cells eight times as large, in r²SCAN at the lower cutoff, 61 barriers moved by 0.10 eV (root mean square; 12% of their mean), and most where the defect rearranges the film widely. Nine more had saddles whose filled level lay over r²SCAN's conduction edge or within 0.3 eV of it, and at least four of those ionised. Even with their electrons kept at the defect, the nine fell by 25% on average (17% in HSE06 at those structures), and two by over 75%. At the same structures, 31 r²SCAN barriers differed in VASP by 0.05 eV (root mean square; 6%). Against the RPA at the same structures, 36 barriers of defects with H were on average 12% lower in r²SCAN, and 7 to 8% in HSE06 and DD-PBE0, while HISS's scattered by 12%. For 24 of bare vacancies, the root mean square difference was 5% in HSE06 and DD-PBE0, 10% in r²SCAN and 14% in HISS."}, "lab_check": {"levels": "We found no measured thermodynamic level or formation energy of this defect in an amorphous film, so those and their trends with composition are unchecked. HSE06's gap of amorphous InGaZnO₄ is 21% under measured ones, and DD-PBE0's and HISS's are 8 to 9% over.", "hops": "We found no measured barrier or rate that is known to be this defect's, so these values are unchecked. Models of films' anneals and transistors' drift that were built on like calculations have missed their tests against measurements."}, "density_g/cm³": 5.75, "sites": "8 in 8 cells, each chosen at random, apart from its cell's others", "of_which_are_in_a_lower_form_of_their_cell,_to_which_the_defect_led,_and_needn't_be_typical": 2, "mean_gap_eV": {"r²SCAN": 1.35, "HSE06": 2.47, "DD-PBE0": 3.44, "HISS": 3.36, "HSE06, relaxed": 2.53}, "sites_that_trap_no_further_electrons_in_r²SCAN,_which_alone_searched_them": 0, "other_sites_by_their_stable_charge_at_the_conduction_edge,_before_any_hop": {"r²SCAN": {"+2": 8}, "HSE06": {"+2": 8}, "DD-PBE0": {"+2": 6, "0": 2}, "HISS": {"+2": 6, "0": 2}, "HSE06, relaxed": {"+2": 8}}, "sites_whose_lowest_way_out_found_in_r²SCAN_is_to_ionise,_by_charge": {"0": 1}, "the level (+2/0) from the conduction edge, in eV": {"sites": 8, "mean": {"r²SCAN": 0.69, "HSE06": 0.52, "DD-PBE0": 0.1, "HISS": 0.15, "HSE06, relaxed": 0.48}, "standard_deviation": {"r²SCAN": 0.14, "HSE06": 0.13, "DD-PBE0": 0.13, "HISS": 0.13, "HSE06, relaxed": 0.14}, "least": {"r²SCAN": 0.49, "HSE06": 0.33, "DD-PBE0": -0.07, "HISS": -0.03, "HSE06, relaxed": 0.26}, "most": {"r²SCAN": 0.85, "HSE06": 0.67, "DD-PBE0": 0.26, "HISS": 0.35, "HSE06, relaxed": 0.64}}, "the level (+2/0) from the conduction edge once each charge has made the most downhill of its lowest few hops, if any, in eV": {"sites": 8, "mean": {"r²SCAN": 0.63, "HSE06": 0.44, "DD-PBE0": 0.02, "HISS": 0.05, "HSE06, relaxed": 0.41}, "standard_deviation": {"r²SCAN": 0.15, "HSE06": 0.13, "DD-PBE0": 0.12, "HISS": 0.1, "HSE06, relaxed": 0.13}, "least": {"r²SCAN": 0.47, "HSE06": 0.26, "DD-PBE0": -0.14, "HISS": -0.04, "HSE06, relaxed": 0.24}, "most": {"r²SCAN": 0.85, "HSE06": 0.63, "DD-PBE0": 0.2, "HISS": 0.23, "HSE06, relaxed": 0.59}}, "the formation energy at charge +2, in eV": {"sites": 8, "mean": {"r²SCAN": 2.36, "HSE06": 2.59, "DD-PBE0": 3.44, "HISS": 3.54, "HSE06, relaxed": 2.66}, "standard_deviation": {"r²SCAN": 0.54, "HSE06": 0.55, "DD-PBE0": 0.57, "HISS": 0.61, "HSE06, relaxed": 0.53}, "least": {"r²SCAN": 1.59, "HSE06": 1.83, "DD-PBE0": 2.63, "HISS": 2.61, "HSE06, relaxed": 1.95}, "most": {"r²SCAN": 3.21, "HSE06": 3.5, "DD-PBE0": 4.37, "HISS": 4.54, "HSE06, relaxed": 3.54}}, "the formation energy at charge 0, in eV": {"sites": 8, "mean": {"r²SCAN": 3.74, "HSE06": 3.63, "DD-PBE0": 3.64, "HISS": 3.84, "HSE06, relaxed": 3.62}, "standard_deviation": {"r²SCAN": 0.69, "HSE06": 0.71, "DD-PBE0": 0.73, "HISS": 0.81, "HSE06, relaxed": 0.71}, "least": {"r²SCAN": 2.58, "HSE06": 2.48, "DD-PBE0": 2.48, "HISS": 2.6, "HSE06, relaxed": 2.48}, "most": {"r²SCAN": 4.63, "HSE06": 4.54, "DD-PBE0": 4.57, "HISS": 4.82, "HSE06, relaxed": 4.54}}, "the energy of filling the same site's vacancy from H₂, from charge 0 to 0, for each H and with electrons at the conduction edge, in eV": {"sites": 6, "mean": {"r²SCAN": 0.12, "HSE06": 0.16, "DD-PBE0": 0.13, "HISS": 0.04, "HSE06, relaxed": 0.17}, "standard_deviation": {"r²SCAN": 0.21, "HSE06": 0.23, "DD-PBE0": 0.24, "HISS": 0.28, "HSE06, relaxed": 0.24}, "least": {"r²SCAN": -0.14, "HSE06": -0.1, "DD-PBE0": -0.12, "HISS": -0.2, "HSE06, relaxed": -0.1}, "most": {"r²SCAN": 0.4, "HSE06": 0.53, "DD-PBE0": 0.53, "HISS": 0.54, "HSE06, relaxed": 0.54}}, "the energy of filling the same site's vacancy from H₂, from charge +2 to 0, for each H and with electrons at the conduction edge, in eV": {"sites": 6, "mean": {"r²SCAN": 0.3, "HSE06": 0.11, "DD-PBE0": -0.32, "HISS": -0.32, "HSE06, relaxed": 0.1}, "standard_deviation": {"r²SCAN": 0.41, "HSE06": 0.43, "DD-PBE0": 0.44, "HISS": 0.47, "HSE06, relaxed": 0.42}, "least": {"r²SCAN": -0.12, "HSE06": -0.32, "DD-PBE0": -0.79, "HISS": -0.88, "HSE06, relaxed": -0.35}, "most": {"r²SCAN": 0.97, "HSE06": 0.8, "DD-PBE0": 0.39, "HISS": 0.44, "HSE06, relaxed": 0.78}}, "the barrier of the lowest hop found at charge 0 (H moves among the metals), in eV": {"sites": 8, "mean": {"r²SCAN": 0.7, "HSE06": 0.72, "DD-PBE0": 0.73, "HISS": 0.77, "HSE06, relaxed": 0.72}, "standard_deviation": {"r²SCAN": 0.24, "HSE06": 0.23, "DD-PBE0": 0.23, "HISS": 0.25, "HSE06, relaxed": 0.23}, "least": {"r²SCAN": 0.39, "HSE06": 0.42, "DD-PBE0": 0.42, "HISS": 0.43, "HSE06, relaxed": 0.42}, "most": {"r²SCAN": 1.09, "HSE06": 1.14, "DD-PBE0": 1.15, "HISS": 1.23, "HSE06, relaxed": 1.13}, "note": "In r²SCAN the defect would probably ionise first at 1 of them."}, "log10 of the rate per second of the lowest hop found at charge 0 (H moves among the metals), at 100 °C": {"sites": 8, "mean": {"r²SCAN": 3.7, "HSE06": 3.4, "DD-PBE0": 3.2, "HISS": 2.5, "HSE06, relaxed": 3.4}, "standard_deviation": {"r²SCAN": 3.4, "HSE06": 3.3, "DD-PBE0": 3.3, "HISS": 3.6, "HSE06, relaxed": 3.3}}, "log10 of the rate per second of the lowest hop found at charge 0 (H moves among the metals), at 250 °C": {"sites": 8, "mean": {"r²SCAN": 6.3, "HSE06": 6.1, "DD-PBE0": 6.0, "HISS": 5.4, "HSE06, relaxed": 6.1}, "standard_deviation": {"r²SCAN": 2.5, "HSE06": 2.5, "DD-PBE0": 2.5, "HISS": 2.7, "HSE06, relaxed": 2.4}}, "log10 of the rate per second of the lowest hop found at charge 0 (H moves among the metals), at 400 °C": {"sites": 8, "mean": {"r²SCAN": 7.8, "HSE06": 7.6, "DD-PBE0": 7.5, "HISS": 7.1, "HSE06, relaxed": 7.6}, "standard_deviation": {"r²SCAN": 2.0, "HSE06": 2.0, "DD-PBE0": 2.0, "HISS": 2.2, "HSE06, relaxed": 2.0}}, "the barrier of the lowest hop found at charge 0 (from two H on metals to one H on metal and a hydroxyl), in eV": {"sites": 8, "mean": {"r²SCAN": 1.24, "HSE06": 1.29, "DD-PBE0": 1.34, "HISS": 1.55, "HSE06, relaxed": 1.29}, "standard_deviation": {"r²SCAN": 0.31, "HSE06": 0.36, "DD-PBE0": 0.38, "HISS": 0.49, "HSE06, relaxed": 0.35}, "least": {"r²SCAN": 0.95, "HSE06": 0.94, "DD-PBE0": 0.92, "HISS": 0.79, "HSE06, relaxed": 0.95}, "most": {"r²SCAN": 1.87, "HSE06": 1.98, "DD-PBE0": 2.07, "HISS": 2.42, "HSE06, relaxed": 1.97}, "note": "In r²SCAN the defect would probably ionise first at 1 of them."}, "log10 of the rate per second of the lowest hop found at charge 0 (from two H on metals to one H on metal and a hydroxyl), at 100 °C": {"sites": 8, "mean": {"r²SCAN": -1.7, "HSE06": -2.4, "DD-PBE0": -3.1, "HISS": -5.9, "HSE06, relaxed": -2.4}, "standard_deviation": {"r²SCAN": 4.1, "HSE06": 4.5, "DD-PBE0": 4.8, "HISS": 6.1, "HSE06, relaxed": 4.5}}, "log10 of the rate per second of the lowest hop found at charge 0 (from two H on metals to one H on metal and a hydroxyl), at 250 °C": {"sites": 8, "mean": {"r²SCAN": 2.6, "HSE06": 2.1, "DD-PBE0": 1.6, "HISS": -0.4, "HSE06, relaxed": 2.1}, "standard_deviation": {"r²SCAN": 2.9, "HSE06": 3.3, "DD-PBE0": 3.5, "HISS": 4.4, "HSE06, relaxed": 3.2}}, "log10 of the rate per second of the lowest hop found at charge 0 (from two H on metals to one H on metal and a hydroxyl), at 400 °C": {"sites": 8, "mean": {"r²SCAN": 5.1, "HSE06": 4.7, "DD-PBE0": 4.3, "HISS": 2.7, "HSE06, relaxed": 4.7}, "standard_deviation": {"r²SCAN": 2.3, "HSE06": 2.6, "DD-PBE0": 2.7, "HISS": 3.4, "HSE06, relaxed": 2.5}}, "the barrier of the lowest hop found at charge 0 (from two H on metals to H₂), in eV": {"sites": 6, "mean": {"HSE06": 1.65, "DD-PBE0": 1.72, "HISS": 1.93, "HSE06, relaxed": 1.65}, "standard_deviation": {"HSE06": 0.22, "DD-PBE0": 0.24, "HISS": 0.29, "HSE06, relaxed": 0.22}, "least": {"HSE06": 1.39, "DD-PBE0": 1.45, "HISS": 1.63, "HSE06, relaxed": 1.39}, "most": {"HSE06": 1.97, "DD-PBE0": 2.04, "HISS": 2.29, "HSE06, relaxed": 1.97}, "note": "In r²SCAN the defect would probably ionise first at 1 of them, and the hop is shallow at 3 of them, where a larger cell would probably lower its barrier."}, "log10 of the rate per second of the lowest hop found at charge 0 (from two H on metals to H₂), at 100 °C": {"sites": 6, "mean": {"HSE06": -7.7, "DD-PBE0": -8.6, "HISS": -11.5, "HSE06, relaxed": -7.7}, "standard_deviation": {"HSE06": 2.9, "DD-PBE0": 3.0, "HISS": 3.7, "HSE06, relaxed": 2.9}}, "log10 of the rate per second of the lowest hop found at charge 0 (from two H on metals to H₂), at 250 °C": {"sites": 6, "mean": {"HSE06": -1.6, "DD-PBE0": -2.2, "HISS": -4.3, "HSE06, relaxed": -1.6}, "standard_deviation": {"HSE06": 2.1, "DD-PBE0": 2.2, "HISS": 2.6, "HSE06, relaxed": 2.1}}, "log10 of the rate per second of the lowest hop found at charge 0 (from two H on metals to H₂), at 400 °C": {"sites": 6, "mean": {"HSE06": 1.8, "DD-PBE0": 1.3, "HISS": -0.3, "HSE06, relaxed": 1.8}, "standard_deviation": {"HSE06": 1.7, "DD-PBE0": 1.7, "HISS": 2.1, "HSE06, relaxed": 1.7}}}